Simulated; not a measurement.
{"formula": "HfFeB2", "space_group": "Pnma", "property": "Bader charges", "method": {"name": "r²SCAN, with Bader's analysis of the density", "program": "our DFT code", "known_error": "In our tests on over 100 crystals, our DFT code's and VASP's mean charges of an element differed by 0.01 e in the median, and by about 0.3 e at most, in perchlorates, where our DFT code's match a calculation with all the electrons."}, "notes": ["Sites are numbered by element in the order of the structure's list, and are given only where an element's atoms differ by 0.05 e or more.", "A Bader charge is not an oxidation state: in a salt it's usually smaller, and in an alloy it also counts how the atoms share the space.", "Our own script averages the atoms' charges, and gives any maximum of the density on a bond between two like atoms of a non-metal or metalloid to those atoms.", "Electrons between the atoms, as in an electride, count as an atom's unless the density has a maximum there.", "The values leave out spin–orbit coupling.", "The remaining notes are on the crystal's structure and ground state.", "r²SCAN puts the magnetic metals Cr, Fe and Co too low in energy beside many of their compounds, so one that has been made can seem unstable, most of all where that element is among its competing phases.", "r²SCAN can give a metal moments that are too large, or that the real one lacks, and can choose the wrong order."], "values": {"mean_charges_e": {"Hf": 1.77, "Fe": -0.08, "B": -0.85}, "charges_of_unlike_sites_e": {"B1": -0.81, "B2": -0.88}, "mean_basin_volumes_Å3": {"Hf": 12.0, "Fe": 11.1, "B": 9.2}}, "structure": {"cell": {"a": 5.606, "b": 3.283, "c": 9.04}, "sites": [["Hf", "4c", 0.1252, 0.25, 0.1374], ["Fe", "4c", 0.1253, 0.25, 0.4427], ["B", "4c", 0.0315, 0.25, 0.6744], ["B", "4c", 0.2124, 0.25, 0.8356]], "relaxed_in": "r²SCAN", "starting_structure": "a calculated one from the Alexandria database"}, "ground_state": {"method": "r²SCAN", "program": "our DFT code", "energy_above_hull_meV_per_atom": 159, "magnetic_order": "ferromagnetic"}, "run_times": {"this_property": ["Our DFT code, r²SCAN single point with Bader charges (16 atoms, 528 k-points, spin-polarised): 79 s on 16 vCPUs (Intel Xeon)."]}}